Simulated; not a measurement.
{"formula": "In2TeSe2", "space_group": "I4_1md", "property": "point defect", "of": {"defect": "F on Te's site"}, "method": {"name": "HSE06 supercell at one k-point, with the atoms held where r²SCAN+rVV10 left them after a search in PBEsol, and corrected for its size", "program": "VASP 6.6.1, with our DFT code for the band gap and the permittivities, and pydefect 0.10.1 for the correction", "known_error": "Twenty donors' levels were 0.13 eV from measured ones on average, but the eight deeper than 0.1 eV were 0.3 off and the worst 1.2."}, "notes": ["Charges from +1 to −3 were calculated, in a supercell of 50 atoms whose images lie 11.4 Å apart. There, at one mean-value k-point, away from Γ, VASP relaxed 18 defect structures with PBEsol, and then, with r²SCAN+rVV10, the best at each charge that the defect held. A relaxation stops, often at its first step in the second functional, once it is predicted to gain under 4 meV more in the first or 8 meV in the second, and that gain is counted. One that runs out of steps may have up to 50 meV left. The size correction (after Kumagai and Oba) uses a static permittivity of 7.5 to 9.4 by axis.", "Only the nearest neighbours are listed, so longer bonds may be left out.", "The remaining notes are on the crystal's structure and ground state.", "The gap in r²SCAN+rVV10 is typically 20 to 30% too narrow, by our tests.", "With spin–orbit coupling a gap in r²SCAN+rVV10 is usually too narrow, so it needn't be nearer the real one than the gap without."], "caution": "Some of these results are doubtful; see the notes after them.", "values": {"host_band_gap_eV": 2.2, "stable_charges": [1, -1], "transition_levels": [{"charges": "+1/-1", "above_valence_band_eV": 1.28, "below_conduction_band_eV": 0.93}]}, "structure": {"cell": {"a": 7.698, "c": 11.441}, "sites": [["In", "8b", 0, 0.2301, 0], ["Te", "4a", 0, 0, 0.5944], ["Se", "8b", 0, 0.2458, 0.2265]], "relaxed_in": "r²SCAN+rVV10", "starting_structure": "a calculated one, made by putting other elements into a structure from the Materials Project or the Crystallography Open Database and relaxing it with the learned potential PET-OMat"}, "ground_state": {"method": "r²SCAN+rVV10", "program": "our DFT code", "energy_above_hull_meV_per_atom": 9, "magnetic_order": "none"}, "notes_on_the_results": {"notes": ["VASP then ran HSE06 on five of the defect's structures and on the perfect cell, with the atoms held. Those are the states that were stable in r²SCAN or might become so, and the hybrid hasn't tested any other charge. The valence-band top is the perfect cell's highest level, moved by r²SCAN's step from its k-point to the true top, and the gap of 2.2 eV is HSE06's by our DFT code. These values leave out spin–orbit coupling, which narrows the ground state's gap by 0.16 eV.", "As the Fermi level rises through the gap, the defect's charge goes from +1 to −1. (+1/−1) lies 1.28 eV above the valence-band top and 0.93 eV below the conduction-band bottom. It takes more than one electron at once (negative U), and there the charge 0 lies 0.19 eV higher.", "Counting from the valence-band top, the study from r²SCAN+rVV10's energies, in the same gap, has (+1/−1) at 1.12 eV.", "At a charge of +1, it has 2 In at 2.19 Å, where Te had 2 In at 2.74 Å, and lies 1.4 Å off the site. At a charge of −1, it has 2 In at 2.16 to 2.26 Å, where Te had 2 In at 2.74 Å (of which 1 In is now 3.93 Å away), and lies 1.9 Å off the site.", "At a charge of 0 at least one starting structure didn't settle, or rearranged the whole cell, and is left out."]}, "run_times": {"this_property": ["Our DFT code, r²SCAN single point, 2 runs (10 atoms): 5 s (3×3×3 k-mesh) and 22 s (5×5×5 k-mesh) on 4 vCPUs.", "Our DFT code, r²SCAN single point with band energies (10 atoms, 3×3×3 k-mesh, bands at 42 k-points): 10 s on 16 vCPUs (Intel Xeon).", "Our DFT code, r²SCAN single point with band energies, 2 runs (10 atoms): 6 s (3×3×3 k-mesh, bands at 3 k-points) and 13 s (75 k-points, bands at 4 k-points) on 4 vCPUs.", "Our DFT code, HSE06 single point with band energies (10 atoms, 3×3×3 k-mesh, bands at 1 k-point): 40 s on 16 vCPUs (Intel Xeon).", "Our DFT code, r²SCAN DFPT Γ-point phonons, permittivity and Born charges with their ground state (10 atoms, 75 k-points, further k-points of its own for the field's response): 46 s on 16 vCPUs (AMD EPYC).", "pydefect, finite-size charge corrections, 23 runs: 2 to 4 s each on 4 vCPUs, summing to 56 s.", "Its runs, timed or not, include those on the perfect crystal, and the semilocal search for the defect's structures."]}}